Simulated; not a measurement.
{"formula": "Mn3Cr2Ge3O12", "space_group": "Ia-3d", "property": "electronic permittivity and Born charges", "method": {"name": "HSE06 perturbation theory, with the ions held, on the structure from r²SCAN+U (U = 1.7 eV on Mn and 1 eV on Cr), in its magnetic order", "program": "dft", "known_error": "In our tests of HSE06 on 15 magnetic insulators, beside four in which it gave no value or didn't finish, the electronic permittivity was typically 6% from the measured one, and no crystal's mean error was much over 10%, except in two compounds of Eu, whose values were 20 and 51% too high."}, "notes": ["The indices and the reflectance, at normal incidence, hold well below the gap and above the vibrations, and the polarisability is by Clausius and Mossotti's relation.", "Tensors have x along a and y in the plane of a and b, and a Born tensor is that of the atom at its site's listed position, with a row for each direction of the field.", "The structure's stability wasn't tested in HSE06.", "The remaining notes are on the crystal's structure and ground state.", "In our tests on oxides, the gap in r²SCAN with a U missed measured ones by 0.5 eV on average, and was about as often too wide as too narrow.", "r²SCAN+U can choose the wrong magnetic order, or give one to a crystal that really has none."], "structure": {"cell": {"a": 12.048}, "sites": [["Mn", "24c", 0.125, 0, 0.25], ["Cr", "16a", 0, 0, 0], ["Ge", "24d", 0.375, 0, 0.25], ["O", "96h", 0.03, 0.0532, 0.6527]], "relaxed_in": "r²SCAN+U (U = 1.7 eV on Mn and 1 eV on Cr)", "starting_structure": "a measured one from the Crystallography Open Database"}, "values": {"electronic_permittivity": 3.91, "refractive_index": 1.98, "principal_refractive_indices": [1.976, 1.976, 1.976], "birefringence": 0.0, "reflectance_below_the_gap": 0.108, "electronic_polarisability_Å3_per_formula_unit": 25.7, "electronic_permittivity_tensor": [[3.91, 0, 0], [0, 3.91, 0], [0, 0, 3.91]], "born_charges_e": [{"site": "Mn", "mean": 2.55, "tensor": [[2.63, 0, 0], [0, 2.5, 0.14], [0, 0.14, 2.5]]}, {"site": "Cr", "mean": 3.3, "tensor": [[3.3, -0.23, 0.01], [0.01, 3.3, -0.23], [-0.23, 0.01, 3.3]]}, {"site": "Ge", "mean": 3.45, "tensor": [[3.73, 0, 0], [0, 3.3, -0.28], [0, 0.28, 3.3]]}, {"site": "O", "mean": -2.05, "tensor": [[-1.85, 0.01, -0.42], [0.09, -1.64, 0.02], [-0.49, 0.06, -2.65]]}]}, "ground_state": {"method": "r²SCAN+U", "program": "dft", "energy_above_hull_meV_per_atom": 10, "magnetic_order": "ferromagnetic"}, "run_times": {"this_property": ["HSE06 single point (80 atoms, 2×2×2 k-mesh, spin-polarised): 1.8 min on 16 vCPUs (AMD EPYC).", "HSE06 DFPT permittivity and Born charges with their ground state (80 atoms, 2×2×2 k-mesh, further k-points of its own for the field's response, spin-polarised): 16 min on 32 vCPUs (AMD EPYC).", "Together these used 9.2 vCPU-hours."]}}